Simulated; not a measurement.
{"film": "amorphous In–Ga–Zn oxide (In:Ga:Zn = 2:1:1)", "defect": "an oxygen vacancy", "method": "Plane-wave PAW DFT in VASP 6.6.1, with the potentials In_d, Ga_d_GW, Zn, O and H, at 450 eV, in a periodic amorphous cell of about 72 metal atoms, made self-consistent at the one k-point (¼, ¼, ¼). Each run begins with a rough one in PBEsol, which in a charged cell gives a BRMIX warning, as it starts from neutral atoms. Every run is a single point at a structure that r²SCAN relaxed in our DFT code, in a cell that a learned potential had quenched. A defect's structure is a minimum from a search about one site. It needn't be the lowest there, nor its charge the stable one. The cell has one defect for about 100 O, and a uniform background cancels any charge. Its O are matched to the perfect film's by the least movement, which also names any vacant site, and a distance from the defect is from the nearest of that site and its H. r²SCAN and LAK are meta-GGAs, and HSE06 is a screened hybrid. A shift is a core electron's binding energy, as XPS sees it, less its element's mean in the perfect cell. An initial-state shift has no hole, and is that of the depth of r²SCAN's 1s level, for the metals too. A shift with the hole comes from the cost in total energy of taking an electron from one atom's O 1s, In 3d, Ga 2p or Zn 2p shell and out of the cell, while the valence electrons relax, without spin, and the atoms and the other core electrons are held. That cost less the 1s level's depth is set against its mean over eight O, or two atoms of that metal, drawn at random from the perfect cell, and the difference is added to the initial-state shift. A defect's cell is aligned with the perfect one on the levels of the half of the atoms that lie furthest from the defect. The atoms described are any hydroxyl's O, the nearest metal to any H on metal and, where electrons are trapped, the nearby metal or pair of metals whose spheres gain most s electrons in r²SCAN. Beside an H, those must also match the metals that hold the electrons in our DFT code. If that leaves no O or no metal, the most changed one is added, which is that within 4 Å whose 1s level the defect moves most, up or down. In, Ga and Zn count as bonded to O within 2.65, 2.35 and 2.5 Å, and to H within 2.45, 2.2 and 2.25, and H to O within 1.3.", "film's_making": "The film is modelled by 8 cubic, periodic and stoichiometric cells of 171 atoms, with no surface and no hydrogen of their own. A learned potential cooled each from a melt, at 10 K/ps from 1,900 to 700 K, at no pressure. r²SCAN relaxed the cells to zero pressure, though a cube keeps a shear stress of about 1 GPa, and aged them: it put a vacancy (neutral, and +2) or a proton at each O, or a hydride beside each metal atom, relaxed, undid that and relaxed again, and kept any form that was over 0.04 eV lower with no O–O or metal–metal bond. A wider search can still find lower ones. A sputtered or ALD film isn't made so, and its structure may differ.", "known_errors": "An initial-state shift can have the wrong sign beside a defect: in our first 450 or so defects, r²SCAN's hole added 0.4 to 1.0 eV at a hydroxyl, and took 0.3 to 1.0 eV from a metal with trapped electrons, 0.2 ± 0.1 from a hydride's metal and 0.1 ± 0.2 from an O beside a vacancy. Beside a charged defect that was alone, with no free carriers, the shifts would be roughly 0.2 eV higher for each positive charge and lower for each negative one, which can be 100% of them, and that isn't added. The few drawn atoms leave the zero of the shifts with a hole unsure by about 0.04 eV, or 8% of a shift of 0.5 eV. In five defects' cells, a cutoff of 600 eV or four k-points moved r²SCAN's shifts by at most 0.01 eV, or 2% of their mean size. Between gases, such shifts were within about 5% of those of PySCF with all electrons, though each metal had only two or three gases. No larger cell was tried, and no second code has repeated a film.", "lab_check": "Against hydroxyls' measured O 1s shifts in eight crystalline hydroxides and oxyhydroxides, r²SCAN's were 14% (0.16 eV) off on average, mostly too small, which passes our bar of 25%. LAK's and HSE06's were 12% off. In amorphous InGaZnO₄, ZnGa₂O₄ and ZnAl₂O₄, seven separations of O 1s from a metal's line, less the same in that metal's own oxide, were 92% (0.23 eV) off in r²SCAN, which misses that bar, though the sources themselves scatter by 0.1 to 0.3 eV. The shifts of metal–metal bonds in GaSe and InSe had the right sign and were 33% too small, but are too few for a test. No shift at a vacancy or a hydride was checked.", "series": "XPS shifts: oxygen vacancies in amorphous In–Ga–Zn oxide (In:Ga:Zn = 2:1:1)", "cell": {"name": "cell 2, site 84", "atoms_with_no_defect": "In36 Ga18 Zn18 O99", "side_Å": 13.01, "film's_density_g/cm³": 6.1}, "charge": "0", "metals_about_the_vacant_site_in_the_perfect_film": "In2GaZn", "atoms_within_4_Å_of_the_defect_or_described_below,_by_their_numbers_in_this_cell,_xyz_in_Å": "the vacant site: 0.00 0.00 0.00; Zn 65: 1.25 -0.09 0.68; O 83: -1.41 1.08 -1.21; In 2: -0.62 2.06 0.67; O 152: 0.66 -1.90 1.28; In 21: -1.07 -2.14 0.04; Ga 37: -0.55 -0.01 -2.37; O 107: -0.17 -1.77 -1.83; O 94: 2.49 0.73 -0.68; O 100: 0.96 0.76 -3.03; O 157: 2.59 0.44 2.07; O 161: -2.68 1.62 1.31; O 114: -3.01 -1.51 -0.60; O 72: -1.98 -2.02 1.96; O 149: 0.95 3.31 -0.64; Zn 55: -0.37 -1.70 3.06; Zn 68: 1.90 2.25 -1.94; In 7: -3.41 -0.43 1.34; O 79: 2.78 -2.16 -1.30; In 0: 1.15 1.40 3.30; O 140: 0.68 3.12 2.19; In 35: 3.12 -0.44 -2.33; Ga 44: -2.24 2.65 -1.84; Zn 60: -3.43 -0.17 -2.02", "about_this_form": ["A wider search in r²SCAN has since found a lower form at this site and charge.", "In r²SCAN this form's highest filled level lies over the conduction edge or within 0.3 eV of it, so in a larger cell the band may take its electrons.", "The perfect film here is a lower form of the cell, to which the search for this defect led, though the drawn atoms are the first form's."], "atoms": [{"line": "O 1s of atom 79", "is": "the most changed O within 4 Å", "neighbours_(and_how_many_O_each_metal_has)": "Ga at 1.92 Å (5 O), In at 2.02 Å (5 O), In at 2.03 Å (6 O)", "from_the_defect_Å": 3.75, "in_the_perfect_film": "Ga at 2.01 Å (5 O), In at 2.07 Å (5 O), In at 2.08 Å (6 O), Zn at 2.18 Å (5 O)", "moved_from_there_Å": 0.29, "initial-state_shift_in_r²SCAN_eV": -0.55, "of_which_the_change_from_the_perfect_film_eV": -0.55, "shift_with_the_hole_eV": {"r²SCAN": -0.47, "LAK": -0.49, "HSE06": -0.47}}, {"line": "In 3d of atom 2", "is": "a metal with a share of the trapped electrons", "neighbours": "O at 2.14, 2.20, 2.26, 2.26 and 2.40 Å; nearest metal Zn at 2.85 Å", "from_the_defect_Å": 2.25, "in_the_perfect_film": "O at 2.11, 2.15, 2.21, 2.22, 2.26 and 2.28 Å; nearest metal Ga at 3.05 Å", "moved_from_there_Å": 0.2, "s_electrons_gained_in_r²SCAN": 0.11, "initial-state_shift_in_r²SCAN_eV": -0.1, "of_which_the_change_from_the_perfect_film_eV": 0.1, "shift_with_the_hole_eV": {"r²SCAN": -0.88, "LAK": -0.93, "HSE06": -1.03}}, {"line": "Zn 2p of atom 65", "is": "a metal with a share of the trapped electrons", "neighbours": "O at 2.00, 2.00 and 2.02 Å; nearest metal In at 2.85 Å", "from_the_defect_Å": 1.43, "in_the_perfect_film": "O at 1.98, 2.03, 2.11, 2.12 and 2.18 Å; nearest metal In at 3.06 Å", "moved_from_there_Å": 0.85, "s_electrons_gained_in_r²SCAN": 0.1, "initial-state_shift_in_r²SCAN_eV": 0.86, "of_which_the_change_from_the_perfect_film_eV": 1.14, "shift_with_the_hole_eV": {"r²SCAN": -0.11, "LAK": -0.23, "HSE06": -0.19}}], "other_atoms_within_4_Å": {"columns": "the atom (and its neighbours), its distance from the defect in Å, its initial-state shift in r²SCAN, and the change in that from the perfect film, in eV", "rows": ["O 83 (InGa2, was InGa2Zn) 2.15 0.29 0.50", "O 152 (In2Zn2) 2.39 0.40 0.54", "In 21 (5 O, was 6 O) 2.39 0.14 0.42", "Ga 37 (4 O, was 5 O) 2.44 0.40 0.37", "O 107 (In3Ga) 2.56 0.83 0.45", "O 94 (In2Zn2) 2.68 0.19 0.46", "O 100 (In2GaZn) 3.27 0.42 0.18", "O 157 (In3Zn) 3.35 0.15 -0.09", "O 161 (In2Ga) 3.40 -0.59 0.04", "O 114 (In2GaZn) 3.42 0.13 0.26", "O 72 (In3Zn) 3.44 0.09 0.17", "O 149 (In3Zn) 3.50 -0.30 -0.25", "Zn 55 (4 O) 3.52 0.44 0.28", "Zn 68 (4 O) 3.53 -0.03 0.15", "In 7 (6 O) 3.69 -0.08 0.21", "In 0 (4 O) 3.77 0.17 -0.01", "O 140 (In3Zn) 3.87 0.19 -0.31", "In 35 (6 O) 3.92 -0.47 0.03", "Ga 44 (5 O) 3.93 0.10 0.22", "Zn 60 (4 O, was 5 O) 3.99 0.29 0.31"]}, "initial-state_shifts_in_r²SCAN_of_the_cell's_98_O": {"mean_change_from_the_perfect_film_of_the_12_within_4_Å_eV": 0.12, "greatest_eV": {"here": 1.0, "at_the_same_sites_in_the_perfect_film": 0.99}, "number_over_+0.8_eV": {"here": 2, "at_the_same_sites_in_the_perfect_film": 1}}, "mean_seconds_for_one_hole_on_16_vCPUs,_with_the_last_two_starting_from_r²SCAN's_orbitals": {"the start in PBEsol": 249, "r²SCAN": 449, "LAK": 516, "HSE06": 3488}, "run_times": ["r²SCAN ground state, with core levels and field gradients, in VASP, 2 runs (170 to 171 atoms): 737 to 908 s each on 16 vCPUs (AMD EPYC).", "single points with a core hole in r²SCAN, then LAK, then HSE06, in VASP, 3 runs (170 atoms): 2,385 to 7,332 s each on 16 vCPUs (AMD EPYC, Intel Xeon).", "LAK ground state, with core levels and field gradients, in VASP (170 atoms): 960 s on 16 vCPUs (AMD EPYC).", "HSE06 ground state, with core levels and field gradients, in VASP (170 atoms): 3,484 s on 16 vCPUs (AMD EPYC)."]}